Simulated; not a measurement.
{"formula": "ZnSnP2", "space_group": "I-42d", "property": "point defect", "of": {"defect": "P on Sn's site"}, "method": {"name": "r²SCAN supercell at one k-point, searched from several starting structures in PBEsol, corrected for its size, and set against HSE06's band edges", "program": "VASP 6.6.1, with our DFT code for the band edges and the permittivity, and pydefect 0.10.1 for the correction", "known_error": "This sort of defect wasn't checked systematically, but donors' levels deeper than 0.1 eV were 0.4 eV from measured ones on average, and anion vacancies' 0.6 eV; formation energies were 0.5 eV off for Schottky and Frenkel pairs, nearly all in halides, and a like calculation of neutral oxygen vacancies was 0.8 eV off."}, "notes": ["Charges from +1 to −1 were calculated, in a supercell of 48 atoms whose images lie 10.6 Å apart. There, at one mean-value k-point, away from Γ, VASP relaxed eight defect structures with PBEsol, and then, with r²SCAN, the best at each charge that the defect held. A relaxation stops, often at its first step in the second functional, once it is predicted to gain under 4 meV more in the first or 8 meV in the second, and that gain is counted. One that runs out of steps may have up to 50 meV left. The size correction (after Kumagai and Oba) uses a static permittivity of 12.7 to 13.0 by axis.", "The remaining notes are on the crystal's structure and ground state.", "The gap in r²SCAN is typically 20 to 30% too narrow, by our tests."], "caution": "Some of these results are doubtful; see the notes after them.", "values": {"host_band_gap_eV": 1.67, "stable_charges": [1, 0, -1], "transition_levels": [{"charges": "+1/0", "above_valence_band_eV": 1.26, "below_conduction_band_eV": 0.41}, {"charges": "0/-1", "above_valence_band_eV": 1.54, "below_conduction_band_eV": 0.13}], "formation_energy_with_fermi_level_at_valence_band_top_eV": {"+1": 0.32, "0": 1.58, "-1": 3.12}, "formation_energy_with_fermi_level_in_mid_gap_eV": 1.15, "growth_for_these_energies": {"favours_the_defect": "most", "chemical_potentials_from_elements_at_0_K_eV": {"P": -0.03, "Sn": -0.1}, "in_equilibrium_with": ["solid ZnP₂ from the Materials Project", "solid ZnSnP₁₄ from the Materials Project"]}, "opposite_growth": {"chemical_potentials_from_elements_at_0_K_eV": {"P": -0.48, "Sn": 0.0}, "in_equilibrium_with": ["elemental Sn", "solid Zn₃P₂ from the Materials Project"], "adds_to_formation_energy_eV": 0.56}, "unpaired_electrons": {"+1": 0, "0": 1, "-1": 0}, "capture_of_a_carrier": {"charge_before": 0, "captures": "hole", "zero_phonon_line_eV": 1.26, "relaxation_energy_eV": 0.22, "mean_phonon_energy_meV": 32, "huang_rhys_factor": 7.0, "classical_barrier_to_nonradiative_capture_eV": 1.21, "emission_peak_if_radiative_eV": 1.04, "emission_width_at_300_K_eV": 0.27}}, "structure": {"cell": {"a": 5.65, "c": 11.325}, "sites": [["Zn", "4a", 0, 0, 0], ["Sn", "4b", 0, 0, 0.5], ["P", "8d", 0.2283, 0.25, 0.125]], "relaxed_in": "r²SCAN", "starting_structure": "a calculated one from the Materials Project"}, "ground_state": {"method": "r²SCAN", "program": "our DFT code", "energy_above_hull_meV_per_atom": 0, "magnetic_order": "none"}, "notes_on_the_results": {"notes": ["Aligned by the mean electrostatic potential, HSE06's valence-band top lies 0.28 eV below r²SCAN's, and its conduction-band bottom 0.14 eV above r²SCAN's, whose gap is 1.25 eV with the supercell's settings. These values leave out spin–orbit coupling, which narrows the ground state's gap by 0.02 eV. Unless it is said below, a deep level stays put while those edges move, so its depth changes by that edge's shift.", "At a charge of +1, it has 4 P at 2.25 Å, where Sn had 4 P at 2.52 Å. At a charge of 0, with one unpaired electron and 65% of the atoms' spin on four P, it has 4 P at 2.28 to 2.36 Å, where Sn had 4 P at 2.52 Å. At a charge of −1, it has 4 P at 2.32 to 2.50 Å, where Sn had 4 P at 2.52 Å.", "At a charge of 0 the defect can capture a hole from the valence-band top, which frees 1.26 eV. The atoms then move, by 1.7 amu^½ Å in mass-weighted distance, and give 0.22 eV to phonons, so the emission peaks at 1.04 eV. Of that relaxation, 0.03 eV is the correction for the cell's size, mostly for the ions' polarisation beyond it. The motion and its forces are only those within the cell. By the forces that set off that motion, the phonons' mean energy is 32 meV, and so the Huang–Rhys factor is 7.0. That makes the band 0.20 eV wide at half its height in the cold, and 0.27 eV at 300 K. The two states' parabolas cross 1.2 eV up, which is the classical barrier to capture without light. Any error in HSE06's gap passes into these energies. Stiff modes rule the phonons' mean energy, so the Huang–Rhys factor is a lower bound. In our tests in GaN, this method's emission peaks were 0.15 to 0.9 eV too low.", "The level (0/−1) lies inside r²SCAN's own conduction band, and would leave the gap if it moved with that edge to HSE06's. Only the nearest neighbours are listed, so longer bonds may be left out."]}, "run_times": {"this_property": ["Our DFT code, r²SCAN single point (8 atoms, 75 k-points): 4 s on 4 vCPUs (AMD EPYC 9R45).", "Our DFT code, HSE06 single point with band energies (8 atoms, 75 k-points, bands at 2 k-points): 29 s on 16 vCPUs (AMD EPYC).", "Our DFT code, r²SCAN single point with band energies (8 atoms, 5×5×5 k-mesh, bands at 4 k-points): 10 s on 4 vCPUs (AMD EPYC).", "Our DFT code, r²SCAN DFPT Γ-point phonons, permittivity and Born charges with their ground state (8 atoms, 147 k-points, 8×8×8 k-mesh for the density and further k-points of its own for the field's response): 30 s on 16 vCPUs (AMD EPYC).", "pydefect, finite-size charge corrections, 9 runs: 2 to 3 s each on 4 vCPUs (AMD EPYC), summing to 21 s.", "Its runs, timed or not, include those on the perfect crystal, and any on an element, but not those behind its hull of competing phases."]}}